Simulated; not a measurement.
{"formula": "Sc2PtP", "space_group": "Amm2", "property": "orbital make-up of the electronic states", "method": {"name": "r²SCAN, with Löwdin's projections of the states", "program": "our DFT code", "known_error": "In our tests on 61 crystals, our DFT code and VASP agreed within 0.05 eV on a centre and 1 point on a share nine times in ten, but another choice of orbitals often changes a share by 10 to 60% of itself, and typically moves a centre by 0.1 eV, or by 0.3 for an early metal's d and 0.7 for a metal's p."}, "notes": ["Our DFT code projects the states on free atoms' orbitals, made orthogonal by Löwdin's method, and our own script averages over energy, so counts and shares are approximate.", "A shell's centre is the mean energy of the middle 80% of its filled states, over all its element's atoms, and its marks are the means around their 10% and 90% points. Its count includes its share of the bonds, so a formally empty shell has one too.", "Energies are from the Fermi level, and states are counted down to −12 eV, or −17 for Sc 3d and P 3p. A shell may have gaps between its marks, so its centre is a mean and needn't be a level. Weight in a distant band can pull a mark far out, and the centre too.", "Densities of states are of both spins, and are converged to about 5%, except beside narrow peaks and in dips. Those at the Fermi level are averaged over about 0.1 eV, so beside a steep edge they take in its tail.", "The rest of the states lies in shells that aren't named, such as most elements' outer s, or in no orbital, as between the atoms. Most metals' empty p shells aren't projected on, so their neighbours' counts and shares take in part of that weight.", "The d shell of Sc is wide enough to take in part of the neighbours' states, so its weight in the filled states and at the Fermi level can be too high.", "These states are calculated without spin–orbit coupling, which would split Pt 5d."], "values": {"filled_shells": {"Sc 3d": {"electrons_per_atom": 1.8, "centre_eV": -2.89, "lower_mark_eV": -6.4, "upper_mark_eV": -0.6}, "Pt 5d": {"electrons_per_atom": 8.9, "centre_eV": -4.13, "lower_mark_eV": -5.4, "upper_mark_eV": -2.5}, "P 3p": {"electrons_per_atom": 4.1, "centre_eV": -3.99, "lower_mark_eV": -6.2, "upper_mark_eV": -1.6}}, "states_at_the_fermi_level_per_eV_per_atom": 0.35, "mean_states_per_eV_per_atom_in_ranges_from_the_fermi_level": {"−1.5 to 0 eV": 0.32, "−0.3 to 0 eV": 0.31, "0 to 0.3 eV": 0.49, "0 to 1.5 eV": 0.79}, "shares_at_the_fermi_level_percent": {"Sc 3d": 70, "Pt 5d": 7, "P 3p": 4, "the rest": 19}, "states_at_the_fermi_level_per_eV_per_atom_of_its_element": {"Sc 3d": 0.49, "Pt 5d": 0.11, "P 3p": 0.057}}, "structure": {"cell": {"a": 3.929, "b": 3.694, "c": 9.977}, "sites": [["Sc", "2a", 0, 0, 0], ["Sc", "2b", 0.5, 0, 0.2835], ["Pt", "2a", 0, 0, 0.7285], ["P", "2b", 0.5, 0, 0.556]], "relaxed_in": "r²SCAN", "starting_structure": "a calculated one from the Alexandria database"}, "ground_state": {"method": "r²SCAN", "program": "our DFT code", "energy_above_hull_meV_per_atom": 85, "magnetic_order": "none"}, "notes_on_the_results": {"notes": ["Within 1.5 eV of the Fermi level the density of states, per eV and atom and averaged over about 0.1 eV, is highest (1.02) at +0.40 eV. Within 1.5 eV of the Fermi level it is lowest (0.18) at −0.65 eV."]}, "run_times": {"this_property": ["Our DFT code, r²SCAN single point with density of states (4 atoms, 900 k-points, 6,137-point k-mesh for the density of states): 21 s on 16 vCPUs (AMD EPYC)."]}}